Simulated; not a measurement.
{"formula": "Ba4Nd2Cd3Se10", "space_group": "Cmc2_1", "property": "orbital make-up of the electronic states", "method": {"name": "r²SCAN+rVV10, with Löwdin's projections of the states", "program": "our DFT code", "known_error": "In our tests on 61 crystals, our DFT code and VASP agreed within 0.05 eV on a centre and 1 point on a share nine times in ten, but another choice of orbitals often changes a share by 10 to 60% of itself, and typically moves a centre by 0.1 eV, or by 0.3 for an early metal's d and 0.7 for a metal's p."}, "notes": ["Our DFT code projects the states on free atoms' orbitals, made orthogonal by Löwdin's method, and our own script averages over energy, so counts and shares are approximate.", "A shell's centre is the mean energy of the middle 80% of its filled states, over all its element's atoms, and its marks are the means around their 10% and 90% points. Its count includes its share of the bonds, so a formally empty shell has one too.", "In our tests against measurement (in arXiv:1505.05245 and arXiv:2007.11150), r²SCAN put the d states of Zn and Cd 1.6 to 3.2 eV too high.", "Energies are from the valence-band top, and states are counted down to −17 eV. A shell may have gaps between its marks, so its centre is a mean and needn't be a level. Weight in a distant band can pull a mark far out, and the centre too.", "The shares of the highest filled and the lowest empty state are means over any states that are degenerate with them. Those within 0.3 eV can differ, since a flatter band nearby can outweigh that state.", "The rest of the states lies in shells that aren't named, such as most elements' outer s, or in no orbital, as between the atoms. Most metals' empty p shells aren't projected on, so their neighbours' counts and shares take in part of that weight.", "The empty d shell of Ba is projected on for the shares, and not for the counts.", "The d shells of Ba and Nd are wide enough to take in part of the neighbours' states, so their weight in the filled states can be too high.", "These states are calculated without spin–orbit coupling, which would split Ba 5p and Se 4p.", "The remaining notes are on the crystal's structure and ground state.", "Nd is calculated as trivalent, with its 4f electrons held in the core, so their moment and levels are left out. Its PAW file is pslibrary's, regenerated with an added f projector that was set by agreement with VASP.", "The gap in r²SCAN+rVV10 is typically 20 to 30% too narrow, by our tests."], "structure": {"cell": {"a": 4.359, "b": 18.83, "c": 27.627}, "sites": [["Ba", "4a", 0, 0.0754, 0], ["Ba", "4a", 0, 0.0949, 0.181], ["Ba", "4a", 0, 0.3353, 0.2355], ["Ba", "4a", 0, 0.3337, 0.9509], ["Nd", "4a", 0, 0.0037, 0.3416], ["Nd", "4a", 0, 0.4163, 0.0962], ["Cd", "4a", 0, 0.2845, 0.5734], ["Cd", "4a", 0, 0.3417, 0.8029], ["Cd", "4a", 0, 0.3503, 0.3875], ["Se", "4a", 0, 0.0793, 0.6676], ["Se", "4a", 0, 0.0938, 0.5232], ["Se", "4a", 0, 0.1556, 0.8328], ["Se", "4a", 0, 0.1596, 0.3597], ["Se", "4a", 0, 0.2606, 0.1123], ["Se", "4a", 0, 0.2886, 0.7185], ["Se", "4a", 0, 0.2932, 0.4741], ["Se", "4a", 0, 0.4281, 0.5898], ["Se", "4a", 0, 0.4835, 0.7709], ["Se", "4a", 0, 0.4907, 0.4164]], "relaxed_in": "r²SCAN+rVV10", "starting_structure": "a calculated one from the Materials Project"}, "values": {"filled_shells": {"Ba 5p": {"electrons_per_atom": 6.0, "centre_eV": -12.4, "lower_mark_eV": -13.0, "upper_mark_eV": -11.4}, "Nd 5d": {"electrons_per_atom": 1.9, "centre_eV": null, "lower_mark_eV": null, "upper_mark_eV": -1.0}, "Cd 4d": {"electrons_per_atom": 10.0, "centre_eV": -8.08, "lower_mark_eV": -8.4, "upper_mark_eV": -7.8}, "Se 4p": {"electrons_per_atom": 5.1, "centre_eV": -1.64, "lower_mark_eV": -3.3, "upper_mark_eV": -0.6}}, "shares_within_0.3_eV_of_the_valence_band_top_percent": {"Se 4p": 90, "Ba 5d": 3, "Nd 5d": 2, "Cd 4d": 1, "the rest": 4}, "shares_within_0.3_eV_of_the_conduction_band_bottom_percent": {"Nd 5d": 48, "Ba 5d": 34, "Se 4p": 8, "the rest": 11}, "shares_of_the_highest_filled_state_percent": {"Se 4p": 93, "Ba 5d": 2, "Cd 4d": 1, "Nd 5d": 1, "the rest": 3}, "shares_of_the_lowest_empty_state_percent": {"Nd 5d": 47, "Ba 5d": 40, "Se 4p": 4, "the rest": 9}}, "ground_state": {"method": "r²SCAN+rVV10", "program": "our DFT code", "energy_above_hull_meV_per_atom": 6, "magnetic_order_without_4f_moments": "none"}, "notes_on_the_results": {"notes": ["Part of Nd 5d lies far down, among the s bands, which pull its lower mark down to −10.6 eV, and can pull its centre too, which comes out at −2.75 eV, so neither is given as a value.", "The highest energy at which Ba 5p holds most of the states is −12.10 eV, with no empty range between that and the next filled states."]}, "run_times": {"this_property": ["Our DFT code, r²SCAN+rVV10 single point with density of states, 2 runs (38 atoms, 108 k-points, 507-point k-mesh for the density of states): 14 to 27 min each on 16 vCPUs.", "Of these, the runs added for the analysis of the shells (methods run: r²SCAN+rVV10) used 7.1 vCPU-hours.", "Of these, the runs added for the analysis of the band edges (methods run: r²SCAN+rVV10) used 3.9 vCPU-hours.", "A calculation may also rest on runs that weren't added for it."]}}